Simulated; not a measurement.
{"formula": "Y2O3", "space_group": "R-3c", "property": "spin–orbit splittings at the band edges", "method": {"name": "r²SCAN with spin–orbit coupling", "program": "dft", "known_error": "In our tests on 11 semiconductors with no atom heavier than tellurium, r²SCAN's split-off energies were typically 5% under the measured ones (in Carrier and Wei, arXiv:cond-mat/0403409), while its gaps are usually too narrow, and its spin splittings have had only one test against measurement (Sakano et al., arXiv:1205.3005)."}, "notes": ["The bands, and so the gap, were made self-consistent with spin–orbit coupling, with no atom moved.", "The crystal has an inversion, which with time reversal keeps every level twofold, so no band's spins are split.", "Coordinates of k are in the reciprocal axes of the conventional cell.", "The remaining notes are on the crystal's structure and ground state.", "The gap in r²SCAN is typically 20 to 30% too narrow, by our tests."], "caution": "The crystal's structure or ground state is in some doubt; see the notes after the results.", "values": {"r²SCAN_gap_without_the_coupling_eV": 5.06, "r²SCAN_gap_with_the_coupling_eV": 5.05, "valence_top_at": "near k = (0, 0.52, 0.54)", "conduction_bottom_at": "Γ", "valence_spin_splitting_meV": 0, "valence_spin_splitting_coefficient_α_eV_Å": 0, "conduction_spin_splitting_meV": 0, "conduction_spin_splitting_coefficient_α_eV_Å": 0}, "measured": ["Measured on Y2O3 (Ia-3): band gap 5.6 eV (approximate value).", "Measured on Y2O3 (Ia-3): band gap 5.6 eV (approximate).", "Measured on Y2O3 (Ia-3): band gap 5.5 eV."], "structure": {"cell": {"a": 5.784, "c": 15.079}, "sites": [["Y", "12c", 0, 0, 0.1417], ["O", "18e", 0.2926, 0, 0.25]], "relaxed_in": "r²SCAN", "starting_structure": "a calculated one from the Open Quantum Materials Database"}, "ground_state": {"method": "r²SCAN", "program": "dft", "energy_above_hull_meV_per_atom": 50, "magnetic_order": "none"}, "notes_on_the_results": {"notes": ["Without the coupling, neither edge is a threefold level that lies clear of the other bands, so no split-off energy is given.", "The remaining notes are on the crystal's structure and ground state.", "The crystal lies 50 meV per atom above another structure of this formula, a measured one (COD 1513300) in space group Ia-3."]}, "run_times": {"this_property": ["r²SCAN+SOC single point with band energies (10 atoms, 4×4×4 k-mesh, with a search for the band edges over many further k-points): 6 s on 16 vCPUs (AMD EPYC)."]}}